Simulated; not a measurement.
{"formula": "Ti5Si3", "space_group": "P6_3/mcm", "property": "the elastic constants, and the bulk, shear and Young's moduli", "method": {"name": "small strains, starting from the crystal as relaxed in BLYP", "program": "our DFT code", "run_in": "BLYP", "as_run": ["Our DFT code strained the relaxed crystal, in BLYP."], "in_general": "The cell is strained slightly along each independent direction, its atoms are relaxed, and the elastic constants are read from the stresses, in the ground state's own method and magnetic order. The moduli are Hill's means for a dense polycrystal at 0 K. They say how a perfect crystal gives at first, and nothing of when it yields or breaks. Our DFT code, VASP or ABINIT gives the forces and stresses, and our own scripts fit the constants to them. Outside our DFT code they also relax the atoms, and they correct VASP's stress for its cutoff."}, "notes": ["Our DFT code strained the relaxed crystal, in BLYP."], "structure": {"cell": {"a": 7.55, "c": 5.21}, "sites": [["Ti", "4d", "1/3", "2/3", 0], ["Ti", "6g", 0.2522, 0, 0.25], ["Si", "6g", 0.6115, 0, 0.25]], "relaxed_in": "BLYP", "starting_structure": "a measured one from the Crystallography Open Database"}, "values": {"bulk_modulus_in_GPa": 124, "shear_modulus_in_GPa": 80, "Young's_modulus_in_GPa": 197}, "notes_on_the_results": {"notes": ["Elastic constants in GPa (atoms relaxed under strains of about 2%, x along a and y in the plane of a and b): C₁₁ = 244, C₁₂ = 99.0, C₁₃ = 50.1, C₃₃ = 233, C₄₄ = 77.4.", "A polycrystal, by Hill's mean: bulk modulus 124 GPa, shear modulus 79.7 GPa, Young's modulus 197 GPa, Poisson's ratio 0.23."]}, "run_times": {"this_calculation": ["Our DFT code, BLYP relaxation in a fixed cell for the elastic constants, 4 runs (16 atoms, 1,053 k-points): from 16 s to 80 s (both of those: 5 steps) on 16 vCPUs, summing to 3.8 min."]}}